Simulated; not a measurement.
{"formula": "CuZn2GaSe4", "space_group": "I-42m", "property": "Seebeck coefficient against doping and temperature", "of": {"carriers": "holes"}, "method": {"name": "Boltzmann equation at a constant relaxation time, on r²SCAN's bands with spin–orbit coupling", "program": "The DFT code and BoltzTraP2 26.3.1", "known_error": "In our tests on 18 doped crystals with gaps under 1 eV in r²SCAN, it missed 76 measured coefficients by 24 μV/K in the median, and nine in ten by under 100."}, "notes": ["BoltzTraP2 interpolated the bands from 126 k-points that symmetry leaves distinct, and misses further points near the edges by about 3 meV.", "Each mass is that of one parabolic band with as many holes and the same conductivity or Seebeck coefficient.", "The values without an axis are for grains of all orientations side by side.", "While one sign of carrier conducts, the coefficient depends on how the relaxation time changes with energy, and not on its length. The second set of values has scattering in proportion to the density of states, which in doped crystals missed measurements by more, nearly always falling short, and sometimes had the wrong sign.", "Doping only moves the Fermi level in the static crystal's bands, which is crude at 10²¹ per cm³. Phonon drag and polarons are left out, and whether the crystal can be so doped or so heated isn't calculated.", "The remaining notes are on the crystal's structure and ground state.", "r²SCAN puts Cu's and Ag's filled d levels too high, so such a compound's gap is typically 0.6 to 1.1 eV too narrow, and can close."], "caution": "Some of these results are doubtful; see the notes after them.", "values": {"net_doping_per_cm3": [1e+18, 1e+19, 1e+20, 1e+21], "seebeck_coefficient_microvolt_per_K": {"300 K": [508, 319, 165, 74], "600 K": [660, 464, 278, 132], "900 K": [687, 539, 345, 171]}, "seebeck_coefficient_with_scattering_by_density_of_states_microvolt_per_K": {"300 K": [376, 193, 73, 26], "600 K": [526, 332, 158, 51], "900 K": [-262, 393, 228, 81]}, "seebeck_coefficient_by_axis_microvolt_per_K": {"a": {"300 K": [523, 331, 167, 77], "600 K": [666, 469, 281, 135], "900 K": [692, 543, 349, 175]}, "c": {"300 K": [486, 300, 161, 70], "600 K": [650, 454, 270, 125], "900 K": [678, 530, 336, 163]}}, "conductivity_over_relaxation_time_1e18_per_ohm_m_s": {"300 K": [0.034, 0.33, 2.9, 25], "600 K": [0.027, 0.27, 2.6, 23], "900 K": [0.024, 0.23, 2.3, 20]}, "conductivity_over_relaxation_time_by_axis_1e18_per_ohm_m_s": {"a": {"300 K": [0.031, 0.3, 2.9, 24], "600 K": [0.027, 0.27, 2.6, 23], "900 K": [0.024, 0.23, 2.3, 21]}, "c": {"300 K": [0.04, 0.38, 3.1, 25], "600 K": [0.029, 0.28, 2.7, 23], "900 K": [0.024, 0.23, 2.3, 20]}}, "undoped_seebeck_coefficient_microvolt_per_K": {"600 K": -654, "900 K": -432}, "undoped_seebeck_coefficient_with_scattering_by_density_of_states_microvolt_per_K": {"600 K": -825, "900 K": -532}, "undoped_seebeck_coefficient_by_axis_microvolt_per_K": {"a": {"600 K": -658, "900 K": -432}, "c": {"600 K": -647, "900 K": -434}}, "undoped_conductivity_over_relaxation_time_1e18_per_ohm_m_s": {"600 K": 0.00026, "900 K": 0.014}, "undoped_conductivity_over_relaxation_time_by_axis_1e18_per_ohm_m_s": {"a": {"600 K": 0.00026, "900 K": 0.013}, "c": {"600 K": 0.00026, "900 K": 0.014}}, "undoped_carriers_of_each_sign_per_cm3": {"600 K": 1100000000000000.0, "900 K": 6.2e+16}, "fermi_level_below_the_valence_band_top_eV": {"300 K": [-0.08, -0.01, 0.07, 0.21], "600 K": [-0.24, -0.12, 0.01, 0.19], "900 K": [-0.43, -0.25, -0.07, 0.15]}, "conductivity_mass_in_electron_masses": {"300 K": [0.84, 0.86, 0.96, 1.1], "600 K": [1.0, 1.0, 1.1, 1.2], "900 K": [1.2, 1.2, 1.2, 1.4]}, "seebeck_mass_in_electron_masses": {"300 K": [1.1, 1.2, 1.5, 2.6], "600 K": [1.8, 1.8, 2.0, 2.5], "900 K": [2.2, 2.2, 2.3, 2.5]}, "highest_power_factor_over_relaxation_time_1e10_W_per_m_K2_s": {"300 K": 14, "600 K": 40, "900 K": 59}, "doping_at_that_power_factor_per_cm3": {"300 K": 1e+21, "600 K": 1e+21, "900 K": 1e+21}, "seebeck_coefficient_at_that_power_factor_microvolt_per_K": {"300 K": 74, "600 K": 132, "900 K": 171}, "with_a_coefficient_of_at_least_100_microvolt_per_K": {"highest_power_factor_over_relaxation_time_1e10_W_per_m_K2_s": {"300 K": 11}, "doping_at_that_power_factor_per_cm3": {"300 K": 4e+20}, "seebeck_coefficient_at_that_power_factor_microvolt_per_K": {"300 K": 100}}, "gap_of_these_bands_eV": 1.0}, "structure": {"cell": {"a": 5.641, "c": 11.197}, "sites": [["Cu", "2a", 0, 0, 0], ["Zn", "4d", 0, 0.5, 0.25], ["Ga", "2b", 0, 0, 0.5], ["Se", "8i", 0.2492, 0.2492, 0.1226]], "relaxed_in": "r²SCAN", "starting_structure": "a calculated one from the Materials Project"}, "ground_state": {"method": "r²SCAN", "program": "dft", "energy_above_hull_meV_per_atom": 4, "magnetic_order": "none"}, "notes_on_the_results": {"notes": ["The undoped crystal's own electrons and holes change the coefficient by 10 μV/K or more up to 10¹⁸ per cm³ at 900 K, and the second set's often at heavier doping and lower temperature too. Those values hang on the gap, and on giving electrons and holes the same relaxation time. r²SCAN usually makes a gap too narrow. HSE06 gives these bands a gap of 1.73 eV.", "The bands have a gap of 1.00 eV, against a gap of 1.04 eV without spin–orbit coupling.", "Within 0.3 eV of their top, the valence bands have maxima at Γ (one valley), at Γ (one valley, 0.06 eV lower) and at Γ (one valley, 0.20 eV lower).", "The undoped values hang on the gap, and the coefficient above all on the assumption that electrons and holes have the same relaxation time. At 600 and 900 K they hold only for a perfect crystal, since a real one's defects can outnumber so few carriers. At 600 K the coefficient can be tens of μV/K off, since the sums count no state over 18 kT from the Fermi level. At 300 K the gap is too wide for the sums to give them.", "The highest power factor is sought among the dopings of 10¹⁷ to 10²¹ per cm³ that give the coefficient the carriers' own sign, and leave the Fermi level within 0.5 eV of the gap. At 300, 600 and 900 K it is still rising at one of those limits. At 300 K its coefficient is under 100 μV/K in size, so the carriers' own conduction of heat would leave a poor thermoelectric."]}, "run_times": {"this_property": ["r²SCAN+SOC single point with band energies, 4 runs (8 atoms, 75 k-points): from 12 s (bands at 16 k-points) to 21 s (bands at 27 k-points) on 16 vCPUs, summing to 69 s.", "BoltzTraP2, band interpolation and Boltzmann transport (8 atoms, 10 bands, 126 irreducible k-points): 9 s on 4 vCPUs (AMD EPYC).", "BoltzTraP2, band interpolation and search for valleys (8 atoms, 10 bands, 126 irreducible k-points): 9 s on 4 vCPUs (AMD EPYC).", "Together these used 20 vCPU-minutes."]}}